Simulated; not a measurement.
{"formula": "Mg3Co2Si", "space_group": "Fd-3m", "property": "relaxed structure and formation energy", "method": {"name": "r²SCAN", "program": "dft", "known_error": "On magnetic metals in our tests, it missed measured formation enthalpies by 0.08 eV per atom and volumes by 2% on average. Its competing phases and elements may have used any of our builds. Put on one zero, their energies agreed within 0.13 meV per atom in nine of ten, but about one magnetic run in fifty ended in another state."}, "notes": ["A learned potential took the relaxation's first steps, and DFT finished it. No distortion of lower symmetry was looked for, except any that an order of spins or orbitals brings, so the crystal may be unstable against one.", "The hull is built from a list of measured and predicted phases of these elements, in the same method. Most of those were relaxed by a learned potential and then loosely by DFT, which in a few left the potential's cell as it was.", "In our tests the cohesive energies of 22 transition metals missed by 0.4 eV per atom on average, and a compound carries its elements' errors in proportion.", "The states at the Fermi level are averaged over about 0.1 eV.", "The formation energy is relative to hcp Mg, ferromagnetic fcc Co (lower in r²SCAN than its usual form) and diamond Si.", "Our list of phases has no other structure of this formula, so none was compared.", "r²SCAN puts the magnetic metals Cr, Fe and Co too low in energy beside many of their compounds, so one that has been made can seem unstable, most of all where that element is among its competing phases. In our tests, the formation energies of CoSb, Co₂P, Zr₂Co, HfCo₂, FeGe, FeSi and Cr₃Si lay about 0.1 to 0.2 eV per atom above measured ones, but those of Pt's alloys with Cr or Fe (CrPt₃, FePt, FePt₃ and Fe₃Pt) lay about as far below.", "r²SCAN can give a metal moments that are too large, or that the real one lacks, and can choose the wrong order."], "structure": {"origin_choice": 2, "cell": {"a": 11.257}, "sites": [["Mg", "48f", 0.4277, 0.125, 0.125], ["Co", "32e", 0.2034, 0.2034, 0.2034], ["Si", "16c", 0, 0, 0]], "relaxed_in": "r²SCAN", "before_relaxation": {"source": "a guess, made by putting other elements into another crystal's structure, and relaxing or resizing it with learned potentials", "space_group": "Fd-3m", "origin_choice": 2, "cell": {"a": 11.17}, "sites": [["Mg", "48f", 0.4273, 0.125, 0.125], ["Co", "32e", 0.2033, 0.2033, 0.2033], ["Si", "16c", 0, 0, 0]]}}, "values": {"formation_energy_eV_per_atom": -0.168, "energy_above_hull_meV_per_atom": 11, "cohesive_energy_eV_per_atom": 3.38, "band_gap_eV": 0.0, "states_at_fermi_level_per_eV_per_atom": 0.47, "unenhanced_sommerfeld_coefficient_mJ_per_K2_per_mol_of_atoms": 1.11, "density_g_per_cm3": 4.08, "volume_Å3_per_atom": 14.86, "magnetic_order": "antiferromagnetic", "kind_of_order_is_decided_in_this_method": true, "net_moment_μB_per_formula_unit": 0.0, "dimensions_of_bonding": 3, "is_polar": false, "nearest_neighbours_Å": {"Co–Si": 2.41, "Mg–Co": 2.75}, "neighbours": {"Mg": "4 Co (2 at 2.75 and 2 at 2.82 Å), 2 Si at 2.82 Å and 8 Mg (4 at 2.94 and 4 at 3.14 Å)", "Co": "3 Si at 2.41 Å, 3 Co at 2.50 Å and 6 Mg (3 at 2.75 and 3 at 2.82 Å)", "Si": "6 Co at 2.41 Å and 6 Mg at 2.82 Å [icosahedron]"}, "shortest_distances_of_other_pairs_Å": {"Si–Si": 3.98}, "lowest_mixture_of_other_formulas": [{"formula": "Mg2Co3Si", "space_group": "R-3m", "share_of_atoms": 0.5, "formation_energy_eV_per_atom": -0.199, "structure_is_by_analogy": true}, {"formula": "Mg", "share_of_atoms": 0.333}, {"formula": "CoSi", "space_group": "P2_13", "share_of_atoms": 0.167, "formation_energy_eV_per_atom": -0.479, "structure_is_from": "the Materials Project"}], "energy_above_that_mixture_meV_per_atom": 11}, "notes_on_the_results": {"notes": ["The relaxed crystal is itself among the listed phases, one built by analogy with a form of Ni₂Zn₃Si."]}, "run_times": {"relaxation_and_ground_state": ["The learned potential PET-OMat, first guess at the structure, which DFT may not use (24 atoms): 11 s on 4 vCPUs (AMD EPYC).", "r²SCAN single point, 6 runs (24 atoms): from 12 s (5×5×5 k-mesh, light settings) to 39 s (128 k-points, spin-polarised, light settings) on 4 vCPUs (Intel Xeon), summing to 2.6 min.", "r²SCAN single point, 19 runs (spin-polarised): from 17 s (48 atoms, 64 k-points, light settings) to 99 s (24 atoms, 5×5×5 k-mesh, light settings) on 16 vCPUs, summing to 15 min.", "r²SCAN relaxation, 5 runs (24 atoms, 5×5×5 k-mesh, spin-polarised, 6 steps): 33 to 42 s each on 16 vCPUs (Intel Xeon), summing to 3.0 min.", "r²SCAN single point, 2 runs (24 atoms, 5×5×5 k-mesh, spin-polarised, light settings): 48 s to 1.8 min each on 16 vCPUs (Intel Xeon).", "r²SCAN single point with band energies (24 atoms, 7×7×7 k-mesh, bands at 47 k-points, spin-polarised): 79 s on 16 vCPUs (Intel Xeon).", "Together these used 6.0 vCPU-hours."]}}